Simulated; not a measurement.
{"formula": "Y3Cu4Al7", "space_group": "C2/m", "property": "relaxed structure and formation energy", "method": {"name": "r²SCAN", "program": "dft", "known_error": "On alloys and other crystals with few anions or none in our tests, it missed measured formation enthalpies by 0.05 eV per atom and volumes by 1.5% on average. Its competing phases and elements may have used any of our builds. Put on one zero, their energies agreed within 0.13 meV per atom in nine of ten, but about one magnetic run in fifty ended in another state."}, "notes": ["A learned potential took the relaxation's first steps, and DFT finished it. No distortion of lower symmetry was looked for, except any that an order of spins or orbitals brings, so the crystal may be unstable against one.", "The hull is built from a list of measured and predicted phases of these elements, in the same method. Most of those were relaxed by a learned potential and then loosely by DFT, which in a few left the potential's cell as it was.", "In our tests the cohesive energies of 22 transition metals missed by 0.4 eV per atom on average, and a compound carries its elements' errors in proportion.", "The states at the Fermi level are averaged over about 0.1 eV.", "A label such as Y1 counts that element's sites, in the structure's order.", "The formation energy is relative to hcp Y (ferromagnetic in r²SCAN, unlike the real metal; the moments lower that metal by about 40 meV per Y atom), fcc Cu and fcc Al.", "Our list of phases has no other structure of this formula, so none was compared."], "values": {"formation_energy_eV_per_atom": -0.439, "energy_above_hull_meV_per_atom": 73, "cohesive_energy_eV_per_atom": 4.23, "band_gap_eV": 0.0, "states_at_fermi_level_per_eV_per_atom": 0.36, "unenhanced_sommerfeld_coefficient_mJ_per_K2_per_mol_of_atoms": 0.86, "density_g_per_cm3": 4.79, "volume_Å3_per_atom": 17.58, "magnetic_order": "none", "dimensions_of_bonding": 3, "is_polar": false, "nearest_neighbours_Å": {"Cu–Al": 2.47, "Cu–Cu": 2.51, "Al–Al": 2.6, "Y–Al": 3.03}, "neighbours": {"Y1": "8 Al (4 at 3.08, 2 at 3.10 and 2 at 3.13 Å) and 4 Cu at 3.14 Å", "Y2": "10 Al at 3.03 to 3.45 Å and 5 Cu at 3.04 to 3.44 Å", "Cu1": "4 Al (2 at 2.47, 1 at 2.49 and 1 at 2.65 Å), 1 Cu at 2.51 Å and 4 Y (2 at 3.04 and 2 at 3.14 Å)", "Cu2": "1 Cu at 2.51 Å, 7 Al at 2.53 to 2.85 Å and 2 Y at 3.06 and 3.08 Å", "Al1": "4 Al (2 at 2.67 and 2 at 2.77 Å), 4 Cu at 2.85 Å and 4 Y at 3.18 Å [cuboctahedron]", "Al2": "4 Al (2 at 2.60, 1 at 2.67 and 1 at 2.75 Å), 2 Cu at 2.64 Å and 4 Y (2 at 3.12, 1 at 3.13 and 1 at 3.45 Å) [1 more Al at 3.32 Å]", "Al3": "5 Cu (2 at 2.47, 1 at 2.65 and 2 at 2.73 Å), 1 Al at 2.77 Å and 4 Y (2 at 3.06, 1 at 3.10 and 1 at 3.27 Å)", "Al4": "2 Cu at 2.49 and 2.53 Å, 3 Al (2 at 2.60 and 1 at 2.75 Å) and 4 Y (2 at 3.03 and 2 at 3.08 Å)"}, "shortest_distances_of_other_pairs_Å": {"Y–Y": 3.74}, "lowest_mixture_of_other_formulas": [{"formula": "Y2Cu5Al5", "space_group": "Pmmm", "share_of_atoms": 0.571, "formation_energy_eV_per_atom": -0.481, "structure_is_from": "Alexandria"}, {"formula": "Y3Cu2Al7", "space_group": "R-3m", "share_of_atoms": 0.286, "formation_energy_eV_per_atom": -0.539, "structure_is_from": "the Materials Project"}, {"formula": "YAl2", "space_group": "Fd-3m", "share_of_atoms": 0.143, "formation_energy_eV_per_atom": -0.581, "structure_is_from": "the Materials Project"}], "energy_above_that_mixture_meV_per_atom": 73}, "structure": {"cell": {"a": 15.576, "b": 4.194, "c": 9.581, "beta": 128.16}, "sites": [["Y", "2a", 0, 0, 0], ["Y", "4i", 0.305, 0, 0.3116], ["Cu", "4i", 0.3424, 0, 0.7044], ["Cu", "4i", 0.4966, 0, 0.2953], ["Al", "2c", 0, 0, 0.5], ["Al", "4i", 0.1328, 0, 0.8541], ["Al", "4i", 0.138, 0, 0.4098], ["Al", "4i", 0.3432, 0, 0.9647]], "relaxed_in": "r²SCAN", "before_relaxation": {"source": "a guess, made by putting other elements into another crystal's structure, and relaxing or resizing it with learned potentials", "space_group": "C2/m", "cell": {"a": 15.489, "b": 4.199, "c": 9.588, "beta": 128.08}, "sites": [["Y", "2a", 0, 0, 0], ["Y", "4i", 0.3064, 0, 0.3119], ["Cu", "4i", 0.3404, 0, 0.7046], ["Cu", "4i", 0.4975, 0, 0.2923], ["Al", "2c", 0, 0, 0.5], ["Al", "4i", 0.1305, 0, 0.8527], ["Al", "4i", 0.1387, 0, 0.4081], ["Al", "4i", 0.3419, 0, 0.9656]]}}, "notes_on_the_results": {"notes": ["The relaxed crystal is itself among the listed phases, one built by analogy with a form of Y₃Cu₄Ga₇.", "No lower state came from starting with parallel spins."]}, "run_times": {"relaxation_and_ground_state": ["The learned potential PET-MAD, first guess at the structure, which DFT may not use (14 atoms): 14 s on 4 vCPUs (AMD EPYC).", "r²SCAN single point, 2 runs (14 atoms): 13 s (40 k-points, spin-polarised) and 13 s (135 k-points, light settings) on 4 vCPUs (AMD EPYC).", "r²SCAN single point, 3 runs (14 atoms): from 10 s (135 k-points, spin-polarised, light settings) to 11 s (400 k-points) on 16 vCPUs (AMD EPYC), summing to 32 s.", "r²SCAN relaxation (14 atoms, 160 k-points, 5 steps): 13 s on 16 vCPUs (AMD EPYC).", "r²SCAN single point with band energies (14 atoms, 192 k-points, bands at 258 k-points): 14 s on 16 vCPUs (AMD EPYC).", "Together these used 18 vCPU-minutes."]}}